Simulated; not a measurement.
{"formula": "CeEuCr2O6", "space_group": "Imm2", "property": "magnetic moments under pressure", "method": {"name": "r²SCAN+U (U = 1 eV on Ce and 1 eV on Cr), from cells of slightly less and more volume with the shape and atoms relaxed, at 0 K", "program": "dft", "known_error": "In our tests of r²SCAN on three strongly magnetic metals, the net moment's fall with pressure was within 12% of the measured one in two of them, but three times too small in YFe₂, and in 29 crystals whose d ln m/d ln V was 1 or more, another meta-GGA found no magnetic order in half, and typically differed by a factor of two in the rest."}, "notes": ["The remaining notes are on the crystal's structure and ground state.", "r²SCAN can make the volume of a compound of divalent Eu 5% too small. It also binds trivalent Eu too weakly, by about 0.6 eV for each Eu atom beyond its usual error, in our test against measurement.", "r²SCAN+U can choose the wrong magnetic order, or give one to a crystal that really has none."], "caution": "Some of these results are doubtful; see the notes after them.", "values": {"log_moment_slope_with_log_volume": null, "hydrostatic_bulk_modulus_GPa": null}, "structure": {"cell": {"a": 5.406, "b": 7.678, "c": 5.493}, "sites": [["Ce", "2a", 0, 0, 0], ["Eu", "2b", 0, 0.5, 0.0221], ["Cr", "4d", 0, 0.2507, 0.5109], ["O", "2a", 0, 0, 0.4178], ["O", "2b", 0, 0.5, 0.5951], ["O", "8e", 0.2476, 0.2004, 0.763]], "relaxed_in": "r²SCAN+U (U = 1 eV on Ce and 1 eV on Cr)", "starting_structure": "a calculated one, made by putting other elements into a structure from the Materials Project or the Crystallography Open Database and relaxing it with the learned potential PET-OMat"}, "ground_state": {"method": "r²SCAN+U", "program": "dft", "energy_above_hull_meV_per_atom": 7, "magnetic_order": "ferrimagnetic", "kind_of_order_is_decided_in_this_method": false}, "notes_on_the_results": {"notes": ["Under pressure the cell's shape doesn't follow smoothly, so the numbers that follow may be far off, and don't count as results. With 2% less and more volume (steps of 0.02 in ln V), and the shape and atoms relaxed, in the same magnetic order, the pressure changes by +4.02 and −3.67 GPa, which is a bulk modulus of 192 GPa. Each 1% of volume changes a by 0.32%, b by 0.41% and c by 0.27%. The integral of the spin density's size, which is 1.31 μB per atom, changes by −0.28% when squeezed and by +0.28% when stretched, so d ln m/d ln V is 0.14. The net moment doesn't change.", "Its elastic constants didn't settle whether the structure is mechanically stable, and these results are for it with its symmetry kept.", "The remaining notes are on the crystal's structure and ground state.", "Its Eu has a moment of about 6 μB, which marks it as trivalent, or nearly so. The real trivalent ion has no moment in its ground state, since its orbital moment, which is left out here, cancels its spin. r²SCAN+U also puts its one empty majority-spin 4f level at or just above the Fermi level, which closes any real gap or makes it far too narrow.", "The magnetic order is undecided, since the lowest states are too close to rank with confidence.", "r²SCAN puts europium's filled 4f states too high, which often closes a gap, and then makes its magnetic order unreliable. In that functional the crystal's electrons nearly fill whole bands, so the real one may well be a semiconductor."]}, "run_times": {"this_property": ["r²SCAN+U relaxation in a fixed cell, 4 runs (10 atoms, 9×9×9 k-mesh, spin-polarised): from 5.2 min to 14 min (both of those: 7 steps) on 16 vCPUs, summing to 36 min.", "r²SCAN+U relaxation in a fixed cell, 6 runs (10 atoms, 9×9×9 k-mesh, spin-polarised): from 9.9 min (7 steps) to 31 min (8 steps) on 32 vCPUs, summing to 2.0 h.", "r²SCAN+U relaxation in a fixed cell, with its SCF unconverged, 5 runs (10 atoms, 9×9×9 k-mesh, spin-polarised): 3.4 to 10 min each on 16 vCPUs, summing to 34 min.", "Together these used 83 vCPU-hours."]}}